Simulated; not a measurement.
{"property": "binding energies and charge levels of a defect pair", "host": "zinc-blende GaSb", "formula": "GaSb", "space_group": "F-43m", "defect": "Si on a site of Sb next to Te on a site of Sb", "symbol": "Si_Sb–Te_Sb", "method": "The defects' values and the gaps are calculated by DFT, and not measured. The main ones are the hybrid HSE06's, with r²SCAN's beside them where those were obtained. The program is the DFT code, a plane-wave PAW code, at 420 eV, with one mean-value k-point in each supercell. In every functional the cell is held at r²SCAN's lattice, and the host's sites and the distances between them are r²SCAN's. At each charge r²SCAN relaxed many starts in the small cell (sites, bonds made or broken, spins and random moves), and the best of those in the main cell. HSE06 then relaxed the best few at the charges that might be stable, with further starts where a carrier might settle on one atom. In the main cell the lowest states' energies add r²SCAN's change from that k-point to a 2×2×2 mesh. Charged cells have Kumagai and Oba's correction (Phys. Rev. B 89, 195205), by our own code, with the static permittivity. Band edges are the perfect crystal's in the same functional, a hybrid's from a coarse mesh plus r²SCAN's change to a fine one, and they aren't shifted to the measured gap. As a check of the size, r²SCAN's lowest structures were relaxed again in the large cell. There is no spin–orbit coupling, dispersion term or vibrational energy. Each run's spin is collinear and fixed. Open shells with no net spin were tried only on dangling bonds in a covalent crystal, or where some moments had turned over by themselves. Holes on separate anions were mostly tried only with parallel spins, so their net spin is undecided.", "known_error": "Against 60 measured levels of pairs, most of them in Si and none a deep one in an oxide, this method's HSE06 missed by 0.09 eV on average and by at most 0.42, so close levels or spins may be in the wrong order, and 14 of the 60 came out metastable or at or beyond a band's edge. Against 18 measured binding energies HSE06 missed by 0.21 eV on average and by at most 0.74, nearly always binding too strongly. Other functionals' values weren't checked against measurements. Levels in wide-gap oxides and nitrides are probably less sure, since they move with the share of exact exchange. The large cell moved about 95% of r²SCAN's levels and bindings by 0.09 eV or less, though it tends to move a layered host's further. Searching 61 defects again, with three times the random moves, found a lower state in HSE06 for 5 of them, by 0.2 to 0.5 eV, and at 7 of 183 stable charges.", "definitions": "The two parts are nearest neighbours of their kinds of site, and an interstitial lies beside its partner or on an atom beside it. A binding energy is the separate parts' energy less the pair's, so it's positive where they attract. At a fixed charge the parts share it in the cheapest way that their counted states allow, which may leave a hole (h⁺) or an electron (e⁻) to the crystal. At a given Fermi level each has its own stable charge, and electrons come and go at that level. A neutral defect is the lowest of its neutral state and its charged ones with their carriers given to the crystal, at the band's edge or self-trapped. Each charge has the lowest sites, shape and spin that were found for it, so a level may join states on unlike sites. Levels are thermodynamic. Stable charges, structures and unlabelled values are HSE06's. A level at or just beyond an edge is of a localised state, and may lie inside the real gap, above all where HSE06's is too narrow. Another functional's values are for the same charges, from its own valence band, and may lie outside its own gap. They're left out where no such state was obtained in it, or its lowest isn't counted. A state isn't counted if a carrier has over 30% of its weight spread on the far half of the atoms, so shallow, hydrogen-like levels are missing, and such a donor or acceptor shows as charged across the gap. Nor is one in which the host breaks down at an extreme charge, by joining its anions with more holes than the parts bring or by further atoms leaving their sites, though most that have a milder charge's shape do count, as do most pairs with v_O at +2. Such states weren't searched in full. A state's energy is its cell's less the perfect cell's, with its electrons exchanged at the valence band's top and no reservoir for its atoms. Its nearest atoms are in Å from its middle. An atom's moment is the spin in its share of the cell, which can be a neighbour's dangling bond's. A small v is a vacancy.", "notes_with_values_in_HSE06_unless_they_name_another_method": [], "band_gap_eV": {"HSE06": 0.76, "r2SCAN": 0.41}, "binding_energies": {"at_fixed_charge": [{"reaction": "Si_Sb(-1) + Te_Sb(+1) → Si_Sb–Te_Sb(0)", "binding_eV": {"HSE06": 0.23, "r2SCAN": 0.22, "r2SCAN_in_the_large_cell": 0.22}}], "by_fermi_level_in_HSE06": [{"fermi_level": "the valence band's top", "reaction": "Si_Sb(-1) + Te_Sb(+1) → Si_Sb–Te_Sb(0)", "binding_eV": {"HSE06": 0.23}}, {"fermi_level": "mid-gap", "reaction": "Si_Sb(-1) + Te_Sb(+1) → Si_Sb–Te_Sb(0)", "binding_eV": {"HSE06": 0.23}}, {"fermi_level": "the conduction band's bottom", "reaction": "Si_Sb(-1) + Te_Sb(+1) → Si_Sb–Te_Sb(0)", "binding_eV": {"HSE06": 0.23}}], "between_neutral_defects_in_HSE06": {"binding_eV": {"HSE06": 0.99}, "with_their_carriers_in_the_crystal": ["Si_Sb(-1)", "Te_Sb(+1)"]}, "further_apart_in_r2SCAN": {"charge": 0, "about": "Some pairings beyond nearest neighbours, on the nearest pair's kinds of site, each relaxed once at its spin, with no search. A negative energy means that it's bound more strongly.", "pairings": [{"sites_apart_Å": 6.13, "energy_above_the_nearest_pair_eV": {"r2SCAN": 0.06}}]}}, "stable_charges_in_HSE06": [0], "charge_transition_levels": [], "parts_alone": {"Si_Sb": {"stable_charges_in_HSE06": [-1], "charge_transition_levels": []}, "Te_Sb": {"stable_charges_in_HSE06": [1], "charge_transition_levels": []}}, "states": [{"method": "HSE06, with r²SCAN's change to the finer mesh in its energy", "charge": 0, "stable_for_fermi_levels_eV": [0.0, 0.76], "net_spin_μB": 0, "structure": "One Si lies on a 4-fold site of Sb, with 4 Ga at 2.43 to 2.44 Å. One Te lies on a 4-fold site of Sb, with 4 Ga at 2.75 to 2.82 Å. Those two atoms are 4.32 Å apart.", "energy_eV": {"HSE06": 5357.248}, "of_which_Kumagai_Oba_correction_eV": 0, "nearest_atoms": ["Si -1.53 1.53 -0.02", "Te 1.53 -1.53 0.02", "Ga -0.18 0.18 1.48", "Ga -2.94 0.11 -1.39", "Ga -0.11 2.94 -1.39", "Ga -2.92 2.92 1.42", "Ga -0.04 -3.12 -1.59", "Ga 3.12 0.04 -1.59", "Ga 3.13 -3.13 1.58"]}], "search": {"charges_tried": [-2, -1, 0, 1, 2], "r2SCAN_relaxations_in_the_small_cell": 204, "r2SCAN_relaxations_in_the_main_cell": 12, "HSE06_relaxations": 1}, "host_crystal": {"lattice": "relaxed in r²SCAN", "primitive_cell_Å": ["3.0663 -3.0663 0.0000", "-3.0662 0.0000 -3.0659", "3.0663 3.0663 0.0000"], "atoms_Å": ["Ga 3.0663 3.0663 0.0000", "Sb 1.5332 -1.5332 -1.5330"], "static_permittivity_in_r2SCAN_xx_yy_zz": [16.8, 16.8, 16.8], "supercells": {"small": {"atoms": 64, "nearest_image_Å": 12.3}, "main": {"atoms": 216, "nearest_image_Å": 18.4, "matrix": [[3, 6, 3], [3, 0, 3], [3, 0, -3]], "k_point": [0.23, -0.23, -0.25]}, "large": {"atoms": 384, "nearest_image_Å": 24.5}}}, "run_times": ["search of many r²SCAN relaxations, four at a time, in the small cell, 9 runs (64 atoms): 566 to 3,105 s each on 16 vCPUs (AMD EPYC, Intel Xeon).", "r²SCAN relaxation, in the main cell, 14 runs: 6 to 23 s each on one H100.", "HSE06 band edges, in the primitive cell (2 atoms): 10 s on 32 vCPUs (AMD EPYC).", "r²SCAN band edges, in the primitive cell, 2 runs (2 atoms): 6 to 26 s each on 32 vCPUs (AMD EPYC).", "HSE06 relaxation, in the main cell, 2 runs: 19 to 23 s each on one H100.", "r²SCAN single point, in the main cell on 2×2×2 k-points, 7 runs: 12 to 14 s each on one H100.", "r²SCAN single point, in the main cell: 5 s on one H100.", "r²SCAN relaxation, in the large cell, 2 runs: 14 to 18 s each on one H100."]}